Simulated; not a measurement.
{"formula": "Ag2HgNpO6", "space_group": "P-1", "property": "Bader charges", "method": {"name": "r²SCAN, with Bader's analysis of the density", "program": "our DFT code", "known_error": "In our tests on over 100 crystals, our DFT code's and VASP's mean charges of an element differed by 0.01 e in the median, and by about 0.3 e at most, in perchlorates, where our DFT code's match a calculation with all the electrons."}, "notes": ["A Bader charge is not an oxidation state: in a salt it's usually smaller, and in an alloy it also counts how the atoms share the space.", "Our own script averages the atoms' charges, and gives any maximum of the density on a bond between two like atoms of a non-metal or metalloid to those atoms.", "The values leave out spin–orbit coupling.", "The remaining notes are on the crystal's structure and ground state.", "r²SCAN can choose the wrong magnetic order, or give one to a crystal that really has none."], "caution": "The crystal's structure or ground state is in some doubt; see the notes after the results.", "values": {"mean_charges_e": {"Ag": 0.91, "Hg": 1.01, "Np": 2.9, "O": -0.95}, "mean_basin_volumes_Å3": {"Ag": 18.2, "Hg": 24.0, "Np": 13.6, "O": 13.8}}, "structure": {"cell": {"a": 5.451, "b": 5.774, "c": 6.247, "alpha": 112.01, "beta": 111.75, "gamma": 100.57}, "sites": [["Ag", "2i", 0.2165, 0.8011, 0.5211], ["Hg", "1a", 0, 0, 0], ["Np", "1e", 0.5, 0.5, 0], ["O", "2i", 0.0898, 0.1016, 0.7591], ["O", "2i", 0.298, 0.6649, 0.8208], ["O", "2i", 0.3943, 0.6354, 0.2651]], "relaxed_in": "r²SCAN", "starting_structure": "a calculated one from the Alexandria database"}, "ground_state": {"method": "r²SCAN", "program": "our DFT code", "energy_above_hull_meV_per_atom": 58, "magnetic_order": "antiferromagnetic"}, "notes_on_the_results": {"notes": ["The remaining notes are on the crystal's structure and ground state.", "In r²SCAN, a gap as narrow as this crystal's is often half the real one, or less."]}, "run_times": {"this_property": ["Our DFT code, r²SCAN single point with Bader charges (20 atoms, 320 k-points, spin-polarised): 2.1 min on 16 vCPUs (Intel Xeon)."]}}